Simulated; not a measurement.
{"formula": "Co4RhAl5", "space_group": "P4/mmm", "property": "magnetocrystalline anisotropy and orbital moments", "method": {"name": "r²SCAN with spin–orbit coupling, in the projected form, by second variation, summed by tetrahedra", "program": "dft", "known_error": "On 20 ferromagnetic metals in our tests, given their measured structures and orders, it had the measured easy direction for 16 and the anisotropy constant within a factor of two for 10, but another order can reverse its sign. r²SCAN has no unique form for spins that can tilt. On 60 random magnets with small cells, in the DFT code but with smearing, older PAW data and coarser k-meshes, the spin–orbit part in its multicollinear form, which we trust less, differed from the projected form's by a median of 21%, and had the other sign for 6. In the projected form, second variation came within 10% of self-consistent runs for 56 of the 58 of those that had both."}, "notes": ["The anisotropy is for 0 K, and includes the dipolar energy. We haven't tested the orbital moments against measurements.", "The remaining notes are on the crystal's structure and ground state.", "r²SCAN puts the magnetic metals Cr, Fe and Co too low in energy beside many of their compounds, so one that has been made can seem unstable, most of all where that element is among its competing phases.", "r²SCAN can give a metal moments that are too large, or that the real one lacks, and can choose the wrong order."], "values": {"anisotropy_constant_MJ_per_m3": -0.067, "anisotropy_energy_meV_per_magnetic_atom": -0.012, "easy_plane_at_right_angles_to": "c", "direction_is_clear_of_the_k_point_error": true, "orbital_moments_μB": {"spins along c": {"Co1": 0.016, "Co2": 0.018, "Rh": 0.004}, "spins along a": {"Co1": 0.018, "Co2": 0.023, "Rh": 0.006}}}, "structure": {"cell": {"a": 2.88, "c": 14.176}, "sites": [["Co", "2g", 0, 0, 0.2057], ["Co", "2g", 0, 0, 0.4018], ["Rh", "1a", 0, 0, 0], ["Al", "1d", 0.5, 0.5, 0.5], ["Al", "2h", 0.5, 0.5, 0.109], ["Al", "2h", 0.5, 0.5, 0.3041]], "relaxed_in": "r²SCAN", "starting_structure": "a calculated one from the Alexandria database"}, "ground_state": {"method": "r²SCAN", "program": "dft", "energy_above_hull_meV_per_atom": 8, "magnetic_order": "antiferromagnetic"}, "notes_on_the_results": {"notes": ["In the calculated order, spins are opposed in all of the Co1–Co2 pairs at 2.78 Å and in all of the Co2–Co2 pairs at 2.78 Å. An element's sites are numbered as they come in the structure. The real crystal's pattern can be another.", "Spin–orbit coupling is added to the collinear state by second variation. In r²SCAN the spin moments within atomic spheres are Co1 ±0.58, Co2 ±0.64, Rh ±0.09 μB.", "The spins lie in the plane at right angles to c. Along c they cost 0.0124 meV per magnetic atom more, so K = −0.067 MJ/m³, to within about 0.026 from the k-points and how they are summed.", "In meV per magnetic atom, the energy along a less that along c is made of −0.0074 from spin–orbit coupling in second variation with smearing, −0.0015 from removing the smearing and −0.0034 from the dipolar fields between the atoms (without a sample's shape). Half the change in each element's spin–orbit energy is Co −0.0063, Rh −0.0021, Al +0.0007. That splits what two elements cause together equally between them, and would add up to the first part if second order were exact.", "Orbital moments are means over a site's atoms, projected on orthogonalised (Löwdin) atomic orbitals, in second variation, and positive where parallel to the atom's spin.", "The dipolar part is summed over the spin density of the run without spin–orbit coupling. It leaves out each atom's field on itself, taking an atom to be all the points that lie nearest to it. With touching spheres as the atoms, it would be −0.0030 meV per magnetic atom, in place of −0.0034.", "In its projected form, r²SCAN sees the spin density only along the direction that is being tested, so a tilt of the spins away from that direction has no exchange field.", "The finest k-mesh has 1,296 points. The directions' energies are summed on it by tetrahedra, which have no smearing but converge more slowly with the k-mesh. The density, the spin and orbital moments and the elements' shares have a Gaussian smearing of 0.1 eV. The PAW data and the cutoff, of 561 eV, are the defaults of the DFT code."]}, "run_times": {"this_property": ["r²SCAN single point (20 atoms, 162 k-points, spin-polarised): 41 s on 4 vCPUs (Intel Xeon).", "NumPy and SciPy, dipolar sum over the spin density: 17 s on 4 vCPUs (Intel Xeon).", "r²SCAN single point with force-theorem magnetic anisotropy, continued from the converged state, 2 runs (20 atoms, 162 k-points, spin-polarised): 2.3 min and 6.0 min (1,296-point k-mesh for the non-self-consistent bands) on 4 vCPUs (Intel Xeon).", "Together these used 37 vCPU-minutes."]}}